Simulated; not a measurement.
{"formula": "NbRuB", "space_group": "Pmma", "property": "vacancy", "of": {"defect": "B vacancy", "site": ["B", "2e", 0.25, 0, 0.5491], "charge": 0}, "method": {"name": "r²SCAN supercell, relaxed in a fixed cell", "program": "dft", "known_error": "In 25 pure metals the vacancy's energy was 0.3 eV from the measured one on average and up to 1.1 eV off; no alloy or metallic compound was checked, and of magnetic compounds only two oxides, whose O vacancies were 0.3 and 0.9 eV too high."}, "notes": ["It is in a supercell of 108 atoms that repeats every 11.4 Å.", "In the compound the chemical potential of B is at most its element's, and wherever it is lower, the vacancy costs less by as much.", "An element's sites are numbered in the order in which the structure lists them."], "caution": "The crystal's structure or ground state is in some doubt; see the notes after the results.", "structure": {"cell": {"a": 10.908, "b": 3.149, "c": 6.369}, "sites": [["Nb", "2e", 0.25, 0, 0.1434], ["Nb", "4i", 0.0439, 0, 0.7771], ["Ru", "2f", 0.25, 0.5, 0.7966], ["Ru", "4j", 0.1254, 0.5, 0.4273], ["B", "2e", 0.25, 0, 0.5491], ["B", "4j", 0.0826, 0.5, 0.0493]], "relaxed_in": "r²SCAN", "starting_structure": "a calculated one from the Materials Project"}, "values": {"formation_energy_with_its_atom_put_in_its_element_eV": 1.1, "the_same_with_no_atom_moved_eV": 1.28, "element_as": "α-rhombohedral B (space group R-3m)", "change_of_net_moment_muB": 0.0}, "ground_state": {"method": "r²SCAN", "program": "dft", "energy_above_hull_meV_per_atom": 9, "magnetic_order": "none"}, "notes_on_the_results": {"notes": ["Of the sites that DFT relaxed, the cheapest is B1.", "Relaxing moves the nearest atoms: 6 Ru by 0.02 Å outwards on average; 1 Nb by 0.08 Å inwards.", "A learned potential (PET-OMat) gave DFT its first guesses, and found no other low minimum by pushing the atoms around this vacancy. Also relaxed: B2, 0.43 eV higher (its largest move is B's 0.15 Å). That comparison is only on the relaxation's coarser k-points.", "The remaining notes are on the crystal's structure and ground state.", "Learned potentials relaxed some other structures of this formula and put them higher, and DFT didn't calculate them, so one may still be lower."]}, "run_times": {"this_property": ["The learned potential PET-OMat, relaxations of a supercell with a vacancy (107 atoms, 2 defect positions): 70 s on 16 vCPUs (AMD EPYC).", "r²SCAN relaxation in a fixed cell, 3 runs (16 k-points): from 38 s (108 atoms, 5 steps) to 1.7 min (107 atoms, 5 steps) on 16 vCPUs, summing to 3.4 min.", "r²SCAN single point, 8 runs: from 12 s (18 atoms, 750 k-points) to 3.9 min (107 atoms, 16 k-points, spin-polarised) on 16 vCPUs, summing to 14 min.", "r²SCAN single point (18 atoms, 96 k-points): 19 s on 4 vCPUs (Intel Xeon).", "Together these used 4.9 vCPU-hours.", "Its runs, timed or not, include those on the perfect crystal, but not any shared ones behind its element's energy."]}}